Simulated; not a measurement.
{"film": "amorphous InGaZnO₄ of low density (5.53 g/cm³)", "defect": "an oxygen vacancy", "method": "Plane-wave PAW DFT in VASP 6.6.1, with the potentials In_d, Ga_d_GW, Zn, O and H, at 450 eV, in a periodic amorphous cell of about 72 metal atoms, made self-consistent at the one k-point (¼, ¼, ¼). Each run begins with a rough one in PBEsol, which in a charged cell gives a BRMIX warning, as it starts from neutral atoms. Every run is a single point at a structure that r²SCAN relaxed in our DFT code, in a cell that a learned potential had quenched. A defect's structure is a minimum from a search about one site. It needn't be the lowest there, nor its charge the stable one. The cell has one defect for about 100 O, and a uniform background cancels any charge. Its O are matched to the perfect film's by the least movement, which also names any vacant site, and a distance from the defect is from the nearest of that site and its H. r²SCAN and LAK are meta-GGAs, and HSE06 is a screened hybrid. A hyperfine coupling, as ESR or ENDOR sees it, is between the cell's one unpaired electron and a nucleus, with the atoms at rest, scalar relativity and no spin–orbit coupling. It has an isotropic (Fermi contact) part and a dipolar one, and its principal values include both. The core's polarisation is included for O, and left out for the metals. The nuclear g-factors are 5.586 for ¹H, −0.758 for ¹⁷O, 1.231 for ¹¹⁵In, 1.344 for ⁶⁹Ga and 0.350 for ⁶⁷Zn, from PySCF's table. An atom's spin is that within its own sphere, so the atoms' spins add up to less than one, and H's small sphere holds only about 37% of a neutral H atom's. The spread is the share of the atoms over which the spin lies, by the participation ratio of their spins' sizes. The pattern's standard deviation is that in field of all the ESR lines together, resolved splittings included, from the couplings of all the cell's In, Ga and H, taken as those isotopes, over all directions, at a g of 2 and in a much greater field. It isn't one line's width, and where one nucleus gives most of it, ESR may see separate lines. In, Ga and Zn count as bonded to O within 2.65, 2.35 and 2.5 Å, and to H within 2.45, 2.2 and 2.25, and H to O within 1.3.", "film's_making": "The film is modelled by 8 cubic, periodic and stoichiometric cells of 168 atoms, with no surface and no hydrogen of their own. A learned potential cooled each from a melt, at 10 K/ps from 1,900 to 700 K, in a swollen box that it then released, which left it less dense, with wider voids. r²SCAN relaxed the cells to zero pressure, though a cube keeps a shear stress of about 1 GPa, and aged them: it put a vacancy (neutral, and +2) or a proton at each O, or a hydride beside each metal atom, relaxed, undid that and relaxed again, and kept any form that was over 0.04 eV lower with no O–O or metal–metal bond. A wider search can still find lower ones. A sputtered or ALD film isn't made so, and its structure may differ.", "known_errors": "Such a form is almost never the stable one, and many sites have none. Of about 2,100, 99% lay over the mean of the two neighbouring charges in HSE06, and a neutral H atom by 1.7 to 3.2 eV. In eight small radicals in r²SCAN, each element's largest principal values were on average within 3% of those of PySCF with all electrons. In another, whose spin lies in a p orbital of O, r²SCAN's isotropic part there was 50% too large, and HSE06's 4%. At a Zn with spin in its d shell, the core's term that is left out can exceed the isotropic coupling. In six defects' cells in r²SCAN, four k-points moved the largest isotropic coupling by at most 3%, though in three the gap closed, so a larger cell, which wasn't tried, might not hold the electron so. LAK's and HSE06's values are at r²SCAN's structure, and would differ at their own. No second code has repeated a film.", "lab_check": "Against the largest principal values at ten nuclei, of interstitial Zn in ZnSe, H in CaF₂, muonium in MgO and the radicals ZnH, GaO and InO, HSE06's median miss was 5%, with eight within 30%, which passes our bars of 15% and three quarters. r²SCAN's was 5%, and LAK's 6%. But the only Ga and In among them, in GaO and InO, were 46 and 68% too small in HSE06, 30 and 44% in r²SCAN, and 10 and 12% in LAK. We found no measured coupling of a vacancy, or in a film.", "series": "Hyperfine couplings: oxygen vacancies in amorphous InGaZnO₄ of low density (5.53 g/cm³)", "cell": {"name": "cell 6, site 106", "atoms_with_no_defect": "In24 Ga24 Zn24 O96", "side_Å": 13.27, "film's_density_g/cm³": 5.53}, "charge": "+1", "metals_about_the_vacant_site_in_the_perfect_film": "In2Ga", "atoms_within_4_Å_of_the_defect_or_described_below,_by_their_numbers_in_this_cell,_xyz_in_Å": "the vacant site: 0.00 0.00 0.00; In 2: 1.50 1.31 0.27; O 149: 0.38 -2.04 -0.16; In 9: 0.44 -0.98 -1.90; Ga 29: -0.13 -2.36 1.58; O 145: 0.01 2.61 1.49; O 143: 3.08 -0.15 0.32; O 152: -2.01 -2.09 -1.81; O 121: -0.78 -0.14 -3.34; O 129: -1.97 -2.34 1.58; O 77: 0.28 -1.52 3.16; O 161: 2.32 1.36 2.32; O 98: 2.51 -1.53 -2.22; O 134: 1.78 3.26 -0.44; Zn 70: -1.96 2.91 1.55; Zn 58: 1.37 -3.72 -0.32; In 0: 3.98 -1.63 -0.79; In 3: 3.25 4.21 -1.57", "electrons": "one more than O²⁻, OH⁻, H⁻ and H₂ need", "spin's_spread": {"r²SCAN": 0.042, "LAK": 0.042, "HSE06": 0.036}, "atom_with_the_most_spin_in_its_sphere": {"r²SCAN": "In 2", "LAK": "In 2", "HSE06": "In 2"}, "nuclei,_which_are_any_H_and_the_atoms_with_the_most_spin_or_contact_density": [{"nucleus": "¹¹⁵In of atom 2", "neighbours": "O at 2.09, 2.15, 2.21 and 2.32 Å; nearest metal Ga at 3.00 Å", "from_the_defect_Å": 2.01, "in_the_perfect_film": "O at 2.06, 2.07, 2.15, 2.16 and 2.29 Å; nearest metal Ga at 2.95 Å", "moved_from_there_Å": 0.21, "spin_in_s,_p_and_d": {"r²SCAN": "0.116 0.078 0.006", "LAK": "0.122 0.082 0.003", "HSE06": "0.135 0.077 0.008"}, "isotropic_coupling_MHz": {"r²SCAN": 3572, "LAK": 3490, "HSE06": 3814}, "principal_values_MHz": {"r²SCAN": [3489, 3496, 3732], "LAK": [3403, 3409, 3657], "HSE06": [3726, 3731, 3986]}}, {"nucleus": "¹⁷O of atom 143", "neighbours_(and_how_many_O_each_metal_has)": "Ga at 1.84 Å (4 O), In at 2.06 Å (5 O), In at 2.15 Å (4 O)", "from_the_defect_Å": 3.1, "in_the_perfect_film": "Ga at 1.84 Å (4 O), In at 2.07 Å (5 O), In at 2.15 Å (5 O)", "moved_from_there_Å": 0.07, "spin_in_s,_p_and_d": {"r²SCAN": "0.008 0.067 0.000", "LAK": "0.008 0.069 0.000", "HSE06": "0.009 0.067 0.000"}, "isotropic_coupling_MHz": {"r²SCAN": -70.2, "LAK": -72.0, "HSE06": -73.2}, "principal_values_MHz": {"r²SCAN": [-57.2, -57.2, -96.1], "LAK": [-59.5, -59.9, -96.7], "HSE06": [-59.8, -60.0, -99.8]}}, {"nucleus": "¹¹⁵In of atom 9", "neighbours": "O at 2.04, 2.07, 2.15 and 2.16 Å; nearest metal Ga at 3.10 Å", "from_the_defect_Å": 2.19, "in_the_perfect_film": "O at 2.09, 2.16, 2.16, 2.18, 2.18 and 2.52 Å; nearest metal Ga at 3.06 Å", "moved_from_there_Å": 0.28, "spin_in_s,_p_and_d": {"r²SCAN": "0.022 0.026 0.012", "LAK": "0.021 0.026 0.012", "HSE06": "0.026 0.027 0.012"}, "isotropic_coupling_MHz": {"r²SCAN": 645, "LAK": 560, "HSE06": 696}, "principal_values_MHz": {"r²SCAN": [605, 614, 716], "LAK": [519, 526, 635], "HSE06": [655, 662, 773]}}, {"nucleus": "¹⁷O of atom 149", "neighbours_(and_how_many_O_each_metal_has)": "Ga at 1.84 Å (4 O), Zn at 1.96 Å (4 O), In at 2.04 Å (4 O)", "from_the_defect_Å": 2.08, "in_the_perfect_film": "Ga at 1.87 Å (4 O), Zn at 1.89 Å (4 O), In at 2.18 Å (6 O), In at 2.50 Å (6 O)", "moved_from_there_Å": 0.76, "spin_in_s,_p_and_d": {"r²SCAN": "0.005 0.046 0.000", "LAK": "0.005 0.050 0.000", "HSE06": "0.005 0.043 0.000"}, "isotropic_coupling_MHz": {"r²SCAN": -44.6, "LAK": -47.3, "HSE06": -45.6}, "principal_values_MHz": {"r²SCAN": [-35.5, -35.6, -62.8], "LAK": [-38.1, -38.3, -65.4], "HSE06": [-36.8, -37.0, -63.1]}}, {"nucleus": "¹¹⁵In of atom 0", "neighbours": "O at 2.05, 2.06, 2.11, 2.18 and 2.49 Å; nearest metal Ga at 3.01 Å", "from_the_defect_Å": 4.38, "in_the_perfect_film": "O at 2.06, 2.07, 2.12, 2.20 and 2.43 Å; nearest metal Ga at 3.06 Å", "moved_from_there_Å": 0.13, "spin_in_s,_p_and_d": {"r²SCAN": "0.003 -0.001 0.001", "LAK": "0.003 -0.001 0.001", "HSE06": "0.004 0.000 0.001"}, "isotropic_coupling_MHz": {"r²SCAN": 96.1, "LAK": 72.4, "HSE06": 96.3}, "principal_values_MHz": {"r²SCAN": [94.3, 95.7, 98.4], "LAK": [70.6, 71.9, 74.8], "HSE06": [94.5, 95.7, 98.7]}}, {"nucleus": "¹¹⁵In of atom 3", "neighbours": "O at 2.05, 2.08, 2.11, 2.16 and 2.22 Å; nearest metal Ga at 3.00 Å", "from_the_defect_Å": 5.55, "in_the_perfect_film": "O at 2.06, 2.09, 2.10, 2.15 and 2.24 Å; nearest metal Ga at 3.00 Å", "moved_from_there_Å": 0.1, "spin_in_s,_p_and_d": {"r²SCAN": "0.001 0.001 0.001", "LAK": "0.001 0.001 0.001", "HSE06": "0.001 0.001 0.001"}, "isotropic_coupling_MHz": {"r²SCAN": 24.5, "LAK": 17.9, "HSE06": 23.6}, "principal_values_MHz": {"r²SCAN": [23.0, 23.4, 27.2], "LAK": [16.4, 16.7, 20.6], "HSE06": [22.0, 22.3, 26.5]}}], "ESR_pattern's_standard_deviation_mT": {"whole": {"r²SCAN": 372.8, "LAK": 363.0, "HSE06": 398.2}, "without_the_nucleus_that_adds_most": {"r²SCAN": 67.2, "LAK": 58.3, "HSE06": 72.4}}, "run_times": ["r²SCAN single point with spin, and hyperfine couplings, in VASP (167 atoms): 2,963 s on 16 vCPUs (AMD EPYC).", "LAK single point with spin, and hyperfine couplings, in VASP (167 atoms): 2,797 s on 16 vCPUs (AMD EPYC).", "HSE06 single point with spin, and hyperfine couplings, in VASP (167 atoms): 3,614 s on 32 vCPUs (Intel Xeon)."]}